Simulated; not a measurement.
{"material": "TaSn₂ on 6H-SiC(000-1)", "family": "contacts to silicon carbide", "design": {"semiconductor": "6H-SiC", "face": "(000-1)", "contact": "TaSn2"}, "name": "TaSn₂ on 6H-SiC(000-1)", "semiconductor": "6H-SiC", "semiconductor_face": "(000-1)", "contact": "TaSn2", "contact_structure": "relaxed from COD 1527604", "contact_space_group": "Fddd", "spin": "none, so any magnetic order is left out", "terminating_element": null, "segregated_element": null, "method": "Periodic cells of alternating semiconductor and contact, each with two interfaces and its own orientation of the contact, which takes the strain. The learned potential PET-MAD chose each cell's endings and arrangement. Our DFT code then relaxed all but the semiconductor's middle in r²SCAN (PAW, 480 eV). A barrier joins r²SCAN's Fermi level to the bulk's HSE06 band edges through the electrostatic potential in that middle, with spin–orbit coupling in the valence edge. It is the named face's, and the interface energy is the mean of that face's and the opposite one's. The interface energy is against the bulk semiconductor and the strained contact, whose strain energy is the learned potential's, at the chemical potentials given, which are in the middle of any range that is left free, and against the pure element for any added atoms. That with no reservoir has each cell at the potentials that favour it least, of those that the two crystals allow. A relaxation has settled once its forces are under 0.12 eV/Å and the next step promises under 0.03 eV, or once they are under 0.35 eV/Å and two steps have gained under 0.03 eV.", "check_against_measurements": {"summary": "This method failed its comparison with measurements on such contacts. Against 8 published barriers of cleanly laid or reacted contacts on bare 6H-SiC, it was 0.39 eV off (root mean square), and 0.18 eV too high on average. Seven more, on oxygen-covered 3C-SiC, were 0.71 eV too low. Over all 15, the difference between two contacts was 0.51 eV off, which is worse than the 0.41 eV of predicting none, and had the right sign in only 12 of 23 pairs that differ by 0.2 eV or more. Most compounds, and interface energies, are unchecked. The calculated gaps are 0.11 to 0.14 eV under the measured ones in Hara's thesis (Kyoto University). So these values are this method's, and aren't known to be a real contact's.", "properties": {}}, "notes": ["with one cell, the barrier is that of the arrangement found, and another search could give a different one", "on this polar face the barrier is rough, as the potential's slope in the semiconductor's middle is followed in a straight line to the face", "every interface is clean and at 0 K; the search lets the outer 3 to 4 Å of each crystal mix, which for a reactive metal can take up most or all of the contact, as that may be only 11 Å thick", "the search is short and can miss the lowest arrangement, and the barriers have no image lowering or band bending", "the k-mesh is shifted to leave out the zone's centre, so states at a band's very edge aren't sampled; a negative barrier means that the Fermi level lies in the band, and its size is rough", "VASP supplied the band edges' small steps from the k-mesh to the true extrema, and the spin–orbit shift", "the search could add or remove outer atoms, so the element that meets the contact needn't be the one that usually ends this face"], "electron_barrier_eV": 2.22, "hole_barrier_eV": 0.69, "hse06_band_gap_eV": 2.91, "interface_energy_J_per_m2": 1.5, "interface_energy_with_no_reservoir_J_per_m2": 1.84, "values_are": "means over the cells", "cells_without_a_result": 0, "barrier_standard_error_eV": 0.27, "barrier_standard_error_is": "from the 0.27 eV by which such a contact's cells usually scatter", "chemical_potentials_against_the_elements_eV": {"Si": -0.36, "C": -0.36, "Ta": -0.11, "Sn": -0.06}, "cells": [{"contact_face": "(001)", "contact_strains_percent": [-6.0, -6.1], "area_angstrom2": 24.6, "formula": "C24Si26Sn12Ta9", "electron_barrier_eV": 2.22, "hole_barrier_eV": 0.69, "interface_energy_J_per_m2": 1.5, "rough_electron_barrier_at_the_opposite_face_eV": 0.48, "k_mesh": [6, 6, 1], "largest_force_eV_per_angstrom": 0.129, "relaxation_settled": true, "thickest_mixed_layer_angstrom": 0.0, "contact_atoms": 21, "contact_atoms_over_3.6_angstrom_from_the_semiconductors": 14, "structure_from_the_learned_potential": {"lattice_angstrom": [[4.615, 2.664, 0.0], [-4.615, 2.664, 0.0], [0.382, 0.236, 39.199]], "species": ["Sn", "Ta", "Ta", "Si", "Si", "Si", "C", "C", "C", "Si", "Si", "Si", "C", "C", "C", "Si", "Si", "Si", "C", "C", "C", "Si", "Si", "Si", "C", "C", "C", "Si", "Si", "Si", "C", "C", "C", "Si", "Si", "Si", "C", "C", "C", "Si", "Si", "Si", "C", "C", "C", "Si", "Si", "Si", "C", "C", "C", "Si", "Si", "Ta", "Ta", "Ta", "Sn", "Sn", "Sn", "Sn", "Ta", "Ta", "Sn", "Sn", "Sn", "Sn", "Ta", "Ta", "Sn", "Sn", "Sn"], "cartesian_positions_angstrom": [[-0.176, 3.614, -13.0], [-3.076, 3.501, -12.288], [-1.513, 0.923, -12.366], [1.519, 4.425, -10.363], [-0.001, 1.803, -10.364], [-1.522, 4.437, -10.355], [-3.077, 3.554, -9.778], [-1.538, 0.891, -9.784], [-0.0, 3.555, -9.731], [-3.076, 3.555, -7.873], [3.078, 3.555, -7.87], [-0.0, 3.555, -7.848], [1.543, 2.665, -7.258], [0.002, 5.336, -7.258], [-1.542, 2.664, -7.257], [-1.539, 2.665, -5.348], [0.002, 0.004, -5.349], [1.542, 2.666, -5.349], [1.539, 0.89, -4.726], [-1.537, 0.889, -4.726], [0.001, 3.554, -4.729], [1.538, 0.888, -2.831], [-1.538, 0.888, -2.831], [0.0, 3.553, -2.831], [0.0, 1.776, -2.204], [1.538, 4.441, -2.204], [-1.538, 4.441, -2.204], [0.0, 1.776, -0.317], [1.538, 4.441, -0.317], [-1.538, 4.441, -0.317], [-1.538, 2.664, 0.307], [0.0, 0.0, 0.307], [1.538, 2.664, 0.307], [-1.538, 2.664, 2.2], [0.0, 0.0, 2.2], [1.538, 2.664, 2.2], [0.0, 1.776, 2.831], [1.538, 4.441, 2.831], [-1.538, 4.441, 2.831], [-0.005, 1.774, 4.722], [1.538, 4.439, 4.725], [-1.534, 4.438, 4.722], [1.538, 0.897, 5.334], [-1.545, 0.881, 5.354], [0.006, 3.545, 5.356], [1.538, 0.915, 7.219], [0.018, 3.536, 7.261], [3.058, 3.535, 7.26], [-1.546, 2.662, 7.805], [-4.608, 2.663, 7.806], [1.538, 2.658, 7.958], [-4.301, 2.655, 9.663], [-1.852, 2.648, 9.662], [1.538, 2.66, 10.17], [-0.775, 3.99, 11.582], [-0.764, 1.325, 11.604], [-3.078, 2.651, 12.635], [3.073, 2.653, 14.117], [0.003, 2.655, 14.12], [-3.076, 2.655, 15.665], [1.541, 2.654, 16.618], [-0.767, 3.985, 16.685], [-0.765, 1.322, 17.645], [-2.309, 3.987, 19.163], [0.775, 3.992, 19.161], [-0.766, 1.321, 20.625], [-3.07, 2.655, 21.67], [1.536, 2.656, 21.709], [-0.76, 4.0, 22.507], [0.867, 1.313, 24.255], [2.488, 3.999, 24.122]]}, "structure_relaxed_in_r2scan": {"lattice_angstrom": [[4.615, 2.664, 0.0], [-4.615, 2.664, 0.0], [-0.244, 0.333, 39.338]], "species": ["Sn", "Ta", "Ta", "Si", "Si", "Si", "C", "C", "C", "Si", "Si", "Si", "C", "C", "C", "Si", "Si", "Si", "C", "C", "C", "Si", "Si", "Si", "C", "C", "C", "Si", "Si", "Si", "C", "C", "C", "Si", "Si", "Si", "C", "C", "C", "Si", "Si", "Si", "C", "C", "C", "Si", "Si", "Si", "C", "C", "C", "Si", "Si", "Ta", "Ta", "Ta", "Sn", "Sn", "Sn", "Sn", "Ta", "Ta", "Sn", "Sn", "Sn", "Sn", "Ta", "Ta", "Sn", "Sn", "Sn"], "cartesian_positions_angstrom": [[-0.152, 3.622, -13.135], [-3.068, 3.551, -12.327], [-1.581, 0.926, -12.354], [1.503, 4.423, -10.377], [-0.012, 1.804, -10.389], [-1.529, 4.427, -10.385], [-3.089, 3.552, -9.763], [-1.547, 0.887, -9.763], [-0.013, 3.552, -9.729], [-3.08, 3.554, -7.87], [3.072, 3.554, -7.867], [-0.004, 3.552, -7.855], [1.537, 2.663, -7.25], [-0.005, 5.332, -7.252], [-1.546, 2.664, -7.251], [-1.541, 2.664, -5.349], [-0.004, 0.004, -5.35], [1.538, 2.661, -5.349], [1.536, 0.886, -4.724], [-1.544, 0.889, -4.725], [-0.001, 3.554, -4.73], [1.538, 0.888, -2.831], [-1.538, 0.888, -2.831], [0.0, 3.553, -2.831], [0.0, 1.776, -2.204], [1.538, 4.441, -2.204], [-1.538, 4.441, -2.204], [0.0, 1.776, -0.317], [1.538, 4.441, -0.317], [-1.538, 4.441, -0.317], [-1.538, 2.664, 0.307], [0.0, 0.0, 0.307], [1.538, 2.664, 0.307], [-1.538, 2.664, 2.2], [0.0, 0.0, 2.2], [1.538, 2.664, 2.2], [0.0, 1.776, 2.831], [1.538, 4.441, 2.831], [-1.538, 4.441, 2.831], [-0.009, 1.774, 4.726], [1.536, 4.443, 4.729], [-1.531, 4.438, 4.725], [1.538, 0.903, 5.33], [-1.55, 0.879, 5.351], [0.009, 3.544, 5.352], [1.533, 0.91, 7.217], [0.014, 3.543, 7.262], [3.06, 3.547, 7.26], [-1.545, 2.671, 7.807], [-4.616, 2.669, 7.808], [1.539, 2.658, 7.961], [-4.28, 2.666, 9.654], [-1.878, 2.662, 9.654], [1.537, 2.657, 10.176], [-0.769, 3.992, 11.574], [-0.77, 1.328, 11.613], [-3.077, 2.658, 12.536], [3.089, 2.665, 14.162], [-0.006, 2.649, 14.162], [-3.074, 2.657, 15.672], [1.545, 2.658, 16.636], [-0.764, 3.986, 16.702], [-0.758, 1.322, 17.656], [-2.292, 3.986, 19.182], [0.768, 4.001, 19.184], [-0.767, 1.315, 20.688], [-3.058, 2.672, 21.664], [1.523, 2.666, 21.741], [-0.761, 4.037, 22.739], [0.853, 1.356, 24.226], [2.383, 4.008, 24.161]]}}], "notes_on_the_results": {"notes": ["the search could add or remove atoms at the chemical potentials given, as if from a reservoir, and the interface energy includes what that gained; had the two crystals been their only source, with pure elements left over, the same cells would give 1.84 J/m², or less if those elements reacted in turn"]}, "run_times": ["structure search with the learned potential PET-MAD (71 atoms): 468 s on 16 vCPUs (AMD EPYC).", "r²SCAN relaxation in our DFT code (71 atoms): 192 s on 16 vCPUs (Intel Xeon).", "r²SCAN single point in our DFT code (71 atoms): 250 s on 16 vCPUs (Intel Xeon)."]}